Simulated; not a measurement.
{"formula": "K2Pu3O8(TeO3)2", "space_group": "P-1", "property": "Bader charges", "method": {"name": "r²SCAN+U (U = 1 eV on Pu), with Bader's analysis of the density", "program": "our DFT code", "known_error": "In our tests on over 100 crystals, our DFT code's and VASP's mean charges of an element differed by 0.01 e in the median, and by about 0.3 e at most, in perchlorates, where our DFT code's match a calculation with all the electrons."}, "notes": ["Sites are numbered by element in the order of the structure's list, and are given only where an element's atoms differ by 0.05 e or more.", "A Bader charge is not an oxidation state: in a salt it's usually smaller, and in an alloy it also counts how the atoms share the space.", "Our own script averages the atoms' charges, and gives any maximum of the density on a bond between two like atoms of a non-metal or metalloid to those atoms.", "The values leave out spin–orbit coupling.", "The remaining notes are on the crystal's structure and ground state.", "With spin–orbit coupling a gap in r²SCAN+U is usually too narrow, so it needn't be nearer the real one than the gap without.", "r²SCAN+U can choose the wrong magnetic order, or give one to a crystal that really has none."], "caution": "The crystal's structure or ground state is in some doubt; see the notes after the results.", "values": {"mean_charges_e": {"K": 0.89, "Pu": 2.77, "Te": 2.37, "O": -1.06}, "charges_of_unlike_sites_e": {"O1": -0.87, "O2": -1.24, "O3": -1.22, "O4": -1.14, "O5": -1.24, "O6": -0.84, "O7": -0.86}, "mean_basin_volumes_Å3": {"K": 20.0, "Pu": 14.1, "Te": 21.7, "O": 16.2}}, "structure": {"cell": {"a": 6.973, "b": 6.752, "c": 8.081, "alpha": 102.43, "beta": 100.72, "gamma": 100.78}, "sites": [["K", "2i", 0.2895, 0.6041, 0.1687], ["Pu", "1a", 0, 0, 0], ["Pu", "2i", 0.3995, 0.8305, 0.771], ["Te", "2i", 0.1505, 0.3109, 0.4709], ["O", "2i", 0.038, 0.2219, 0.9123], ["O", "2i", 0.0379, 0.778, 0.7458], ["O", "2i", 0.1987, 0.5995, 0.4916], ["O", "2i", 0.3166, 0.9895, 0.0259], ["O", "2i", 0.3566, 0.2652, 0.3615], ["O", "2i", 0.3965, 0.0505, 0.6854], ["O", "2i", 0.3957, 0.6044, 0.8512]], "relaxed_in": "r²SCAN+U (U = 1 eV on Pu)", "starting_structure": "a guess, made by putting other elements into another crystal's structure, and relaxing or resizing it with learned potentials"}, "ground_state": {"method": "r²SCAN+U", "program": "our DFT code", "energy_above_hull_meV_per_atom": 75, "magnetic_order": "ferromagnetic", "kind_of_order_is_decided_in_this_method": false}, "notes_on_the_results": {"notes": ["The remaining notes are on the crystal's structure and ground state.", "The ground state's moments on plutonium are the spins alone, without the orbital moments that spin–orbit coupling brings. The real moments on plutonium, and their order, may be quite different, or they may vanish.", "The magnetic order is undecided, since the lowest states are too close to rank with confidence."]}, "run_times": {"this_property": ["Our DFT code, r²SCAN+U single point with Bader charges (21 atoms, 144 k-points, spin-polarised): 2.2 min on 16 vCPUs (AMD EPYC)."]}}